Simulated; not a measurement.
{"formula": "TlI", "space_group": "Pm-3m", "property": "relaxed structure and ground state", "method": {"name": "rev-vdW-DF2", "program": "VASP 6.6.1", "in_general": "The crystal is relaxed with density functional theory in VASP, a plane-wave PAW code, using rev-vdW-DF2, a nonlocal van der Waals functional, with spin. DFT starts from a learned potential's guess (PET-MAD or PET-OMat) where that lies near the starting structure, and from the starting structure too where the guess goes far. A few collinear magnetic orders are tried wherever a moment survives, and the relaxation keeps the starting symmetry unless such an order lowers it. All this is at 0 K, for perfectly ordered crystals, without zero-point energy, spin–orbit coupling or a Hubbard U. VASP gives the energies, forces and stresses, and our own optimiser moves the atoms and the cell, with the stress corrected for the finite cutoff.", "caveats": ["Spin–orbit coupling, which is left out, may narrow this gap. In our tests on 202 insulators with thallium, pooled over methods from PBE and r²SCAN to hybrids and G₀W₀, it took 0.15 eV off the gap in the median, and up to 1.0."]}, "values": {"volume_Å3_per_atom": 37.18, "density_g_per_cm3": 7.4, "formation_energy_eV_per_atom": -0.632, "band_gap_eV": 1.59, "least_direct_gap_eV": 1.96, "magnetic_order": "none"}, "structure": {"cell": {"a": 4.205}, "sites": [["Tl", "1a", 0, 0, 0], ["I", "1b", 0.5, 0.5, 0.5]], "relaxed_in": "rev-vdW-DF2", "starting_structure": "a calculated one from the Materials Project", "before_relaxation": {"space_group": "Pm-3m", "cell": {"a": 4.238}, "sites": [["Tl", "1a", 0, 0, 0], ["I", "1b", 0.5, 0.5, 0.5]]}}, "notes_on_the_results": {"notes": ["Relaxed TlI: space group Pm-3m, 2 atoms in the primitive cell, 37.18 Å³ per atom, 7.40 g/cm³", "Neighbours: Tl has 8 I at 3.64 Å [TlI₈ cube]. I has 8 Tl at 3.64 Å.", "Formation energy: −0.632 eV per atom, from hcp Tl (space group P6_3/mmc) and solid I₂ (space group Cmce).", "Magnetism: no moments survive from a start with parallel spins.", "Band gap (rev-vdW-DF2): 1.59 eV, indirect, from a point near k = (0.17, 0.17, 0.17) to R. The least direct gap is 1.96 eV, at X. Spin–orbit coupling, which is left out, may narrow this gap. In our tests on 202 insulators with thallium, pooled over methods from PBE and r²SCAN to hybrids and G₀W₀, it took 0.15 eV off the gap in the median, and up to 1.0. Here k is in the reciprocal axes of the conventional cell."]}, "run_times": {"this_calculation": ["VASP, rev-vdW-DF2 single point (2 atoms, 54 k-points, spin-polarised, light settings): 15 s on 16 vCPUs (AMD EPYC).", "The learned potential PET-OMat, finite-difference Hessian to precondition DFT's relaxation, 2 runs (2 atoms): 7 to 8 s each on 4 vCPUs (AMD EPYC).", "VASP, rev-vdW-DF2 relaxation, 2 runs (2 atoms): 27 s (54 k-points, 4 steps) and 29 s (256 k-points, 3 steps) on 16 vCPUs (AMD EPYC).", "VASP, rev-vdW-DF2 single point with band energies (2 atoms, 128 k-points, bands at 95 k-points): 21 s on 16 vCPUs (Intel Xeon).", "Together these used 26 vCPU-minutes."]}}